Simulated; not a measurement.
{"title": "A matched pair for the selective deposition of Mo: MoF₆, with no inhibitor, on Ir(111) and on Si₃N₄", "precursor": "MoF₆ [molybdenum hexafluoride]", "co-reactant": "H₂ [hydrogen]", "series": ["Selective deposition: MoF₆ [molybdenum hexafluoride], with no inhibitor, on two surfaces. The first is each member in turn, and the second is amorphous Si₃N₄ with 4.3 NH₂ and 4.3 NH per nm²"], "method": "Plane-wave PAW DFT, on periodic slabs. Learned potentials quenched any glass and proposed the poses and paths, and r²SCAN+rVV10 refined the lowest, so it gives the structures, bond lengths and charges. The other functionals' energies are single points on those structures, with hybrids only where the slab has a gap. A lower pose or path may exist, and only a few sorts of first reaction were searched.", "known_errors": "Such calculations failed our test of whether they predict a measured selectivity. A kinetic rule, which we fixed beforehand, turned their energies into a call of growth on one surface, on the other, or with no selectivity. It was right for 22 of 50 published cases (44%), where always saying “no selectivity” is right for 25. Of the 25 selective cases it got 6 and had 3 backwards, and it called 9 of the other 25 selective. Where all the functionals agreed it was right for 19 of 38. On 24 further cases it got 11, as does that same guess. This tests the slabs, the energies and that rule together, and says nothing of any one energy's accuracy. The simpler comparisons of rates that are given here weren't tested themselves, and neither they nor the methods' agreement should be read as a forecast of whether or where a film grows. Each surface is one small, ideal patch, which is taken to stay as it is. A rate is that of the most reactive site that was found, however scarce, so a face with few such sites can seem as reactive as one with many. Steps, grain boundaries, dirt, later reactions, the precursor's decomposition in the gas and the growth of nuclei are left out, so a ratio of first steps' rates isn't a film's selectivity. This method's transition states missed our check against measurements: r²SCAN+rVV10 put 18 of 19, mostly of small molecules on silicon and metals, lower against the gas than experiments do, and was off by 0.38 eV on average (76% of their mean size, or 3.7 decades in a rate at 250 °C), and rev-vdW-DF2 by 0.30 eV (59%). A second check judged r²SCAN+rVV10's mean errors by pass marks that we fixed beforehand. Its measurements are mostly of small molecules, and its desorptions mostly of weakly bound ones, near 200 K. The 55 free-energy barriers to desorption from metals were 22% off, mostly too high, which passes, but is no better than guessing one value for all (rev-vdW-DF2 was 30% off, mostly too low, and misses). Without Au and Ag r²SCAN+rVV10's error is 32%, which would miss. The 31 on bare oxides and graphite were 18% off, which passes (rev-vdW-DF2 was 29% off, and misses). The 20 prefactors of desorption were 1.5 decades off, mostly too high, which only just passes, but is no better than guessing one value for all. The 16 free-energy barriers to a first reaction on metals were 26% off, mostly too low, which misses (rev-vdW-DF2 was 26% off, mostly too low, and misses). The 14 free-energy barriers to a layer's decomposition on metals were 51% off, mostly too high, which misses, and is no better than guessing one value for all (rev-vdW-DF2 was 50% off, and misses). The worst was four times too high, in a perfect layer that left its fragments no free site, and 3 more layers gave no value. The 10 chances that a precursor reacts at a collision were 4.2 decades off, too high in 8, which misses, and is no better than guessing one value for all (rev-vdW-DF2 was 4.0 decades off, too high in 8, and misses). About half of those references are our estimates from the dose that saturates a face, whereas the calculation is for its best site. The 12 chances that H₂ or CH₄ reacts at a collision with a metal were 1.6 decades off, too high in 12, which passes (rev-vdW-DF2 was 1.0 decades off, too high in 10, and passes). The 43 full layers' densities were 27% off, which misses. On metals the outcome was right for 42 of 43 molecules that react on heating, and 18 of 27 that leave whole, which misses. Another 5 of its slowest cases hadn't ended. No rate was checked for a precursor of Mo, Ru or Hf, on a native oxide, or for any precursor on a layer. The Si₃N₄ slab isn't in its lowest form. The values here count from the slab as it was prepared, unless they say otherwise.", "definitions": "Energies are electronic ones, in eV, with no zero-point term. A binding energy, a top and a reaction energy count from the surface and the molecule apart, and are negative where they lie lower. A reaction's top is its highest saddle, or what stands in for one, and its products may lie higher still. Its barrier is that top above the whole molecule's bound state, as it's given. No barrier was searched between that state and the gas or a path's start, so the desorption barrier is taken as the binding's size. A reaction's values are those of the site where its path was followed, and its product may lie lower at another. A table of the fastest reaction's rates takes each method's own fastest at each temperature. A star marks what is bound to the surface, and ·H a molecule or ligand that has taken up a hydrogen.", "rates": {"about": "Rates are by transition-state theory, from each named method's energies on r²SCAN+rVV10's structures, with a value for each temperature. The spread is the range of the methods' logarithms. rev-vdW-DF2 and optB88-vdW are close kin, so their agreement shows little. Gases are ideal, with their translation, rigid rotation, symmetry number and spin. Calculated vibrations are r²SCAN+rVV10's harmonic ones, of the whole molecule and of the surface's light atoms that it engages. A small imaginary one counts as real, and any under 50 cm⁻¹ is raised to that. Estimated vibrations come from a rule of ours, which turns a gas's rigid motions into soft vibrations and is fitted to calculated ones, so their prefactors are only typical ones. On 919 calculated states, most of them outside that fit, it misses the free energy's thermal part by 12% on average (about 13-fold in a rate at 280 °C), and by far more with bulky ligands, so it's shifted to match a like calculated state where there is one. Every site is taken to cover 0.2 nm², to match the calculated one, to ignore its neighbours and to trap each molecule that strikes it while it's empty. Desorption follows from that by detailed balance. “At once” marks a constant over kT/h, about 10¹³ s⁻¹, where this theory fails and no spread is given. A reaction's rate is how fast an unreacted site is converted for good, if that were its only reaction. A product can fall back until its by-product leaves, or until a further step uses it up, which is assumed to take a second. Only the time that a site spends unreacted is counted, so a rate can exceed that step's. A reaction with no barrier, whose product lies below the bound molecule, is taken straight from the gas, with no wait as that molecule, so its rate is an upper limit. An H atom that splits off an arriving molecule on a metal is assumed not to return. The rate includes the wait for a molecule, so it can't exceed the collisions, and methods that all reach that limit may still differ on the barrier. Tunnelling, other conformers and a weakly bound molecule's free gliding are left out, so the spread isn't the whole error. These are single steps on an ideal face, and not rates of growth.", "celsius": [250, 400, 550], "pressures_Pa": {"precursor": 10, "co-reactant": 100}}, "surfaces": {"Ir(111)": {"is": "bare Ir(111)", "work_function_eV": {"r²SCAN+rVV10": 5.63}}, "Si₃N₄": {"is": "amorphous Si₃N₄ with 4.3 NH₂ and 4.3 NH per nm²", "note": "This is one patch of 1.2 nm² of one glass, whose sites differ from each other and from other patches'. Its top has tetrahedra that share an edge, which may be unusually reactive.", "slab's_band_edges_from_the_vacuum_eV": {"r²SCAN+rVV10": {"highest_filled": -4.53, "lowest_empty": -0.76}, "HSE06-D3(BJ)": {"highest_filled": -5.15, "lowest_empty": -0.75}}}}, "precursor_on_the_clean_surfaces": {"Ir(111)": {"cell": "1.02 nm², 64 atoms before the gas, 3×3 k-points and 570 eV", "whole_molecule": {"held_by": "3 bonds between its F and the face's Ir", "shortest_distances_Å": {"its F to the face's Ir": 2.19}, "its_most_stretched_bond": "Mo–F, by 8%", "bader_charge_of_the_bound_molecule_e": -0.81, "binding_energy_eV": {"r²SCAN+rVV10": -1.14, "rev-vdW-DF2": -0.46, "optB88-vdW": -0.63, "spread": "0.68 eV (60%)"}, "vibrations": "calculated", "desorption": {"log10_prefactor_per_second_at_400_C": 15.4, "log10_rate_constant_per_second": {"r²SCAN+rVV10": [5.6, 7.8, 9.2], "rev-vdW-DF2": [12.2, 12.9, "at once"], "optB88-vdW": [10.4, 11.6, 12.3], "spread": [6.6, 5.1, null]}}}, "fastest_reaction_by_r²SCAN+rVV10_at_400_C": {"equation": "MoF₆ → MoF₅* + F*", "doubts": ["Some of these results are doubtful; see the notes after them."], "sort": "scission of its Mo–F bond", "lengths_at_its_top_Å": {"Mo–F, parting": 3.24}, "bader_charge_of_the_gas's_atoms_at_its_end_e": -1.04, "barrier_eV": {"r²SCAN+rVV10": 0.35, "rev-vdW-DF2": 0.36, "optB88-vdW": 0.4, "spread": "0.05 eV (14%)"}, "vibrations": "calculated", "log10_prefactor_per_second_at_400_C": 11.5, "notes_on_the_results": {"doubts": ["By r²SCAN+rVV10 at 400 °C its product mostly falls back, so its rate rests on the assumed further step, and would be higher if that is quicker, as when its parts move apart on the metal or one of them desorbs.", "Its product is only a shoulder just past the saddle, and no settled form of it was found.", "One of its bonds parts where no saddle was located, so its saddle is that of another stage.", "Its saddle is very loose, or another motion's."]}}}, "Si₃N₄": {"cell": "1.16 nm², 105 atoms before the gas, 1×1 k-points and 570 eV", "whole_molecule": {"held_by": "1 bond between its Mo and the face's N and 4 hydrogen bonds between its F and the face's H", "shortest_distances_Å": {"its Mo to the face's N": 2.32, "its F to the face's H": 2.12}, "bader_charge_of_the_bound_molecule_e": -0.38, "binding_energy_eV": {"r²SCAN+rVV10": -1.23, "optB88-vdW": -1.14, "HSE06-D3(BJ)": -1.15}, "vibrations": "calculated", "desorption": {"log10_prefactor_per_second_at_400_C": 17.3, "log10_rate_constant_per_second": {"r²SCAN+rVV10": [7.0, 9.3, 10.8], "rev-vdW-DF2": [9.7, 11.4, 12.5], "optB88-vdW": [7.9, 10.0, 11.3], "HSE06-D3(BJ)": [7.8, 9.9, 11.3], "spread": [2.7, 2.1, 1.7]}}}, "fastest_reaction_by_r²SCAN+rVV10_at_400_C": {"equation": "N–H* + MoF₆ → N–MoF₅* + HF", "doubts": ["Some of these results are doubtful; see the notes after them."], "sort": "exchange of its F with the face's N–H", "lengths_at_its_top_Å": {"N–H, parting": 1.43, "Mo–F, parting": 1.9, "Mo–N, forming": 2.2}, "barrier_eV": {"r²SCAN+rVV10": 0.59, "rev-vdW-DF2": 0.58, "optB88-vdW": 0.62, "HSE06-D3(BJ)": 0.6, "spread": "0.04 eV (7%)"}, "reaction_energy_with_the_by_product_in_the_gas_eV": {"r²SCAN+rVV10": -0.37, "rev-vdW-DF2": -0.33, "optB88-vdW": -0.47, "HSE06-D3(BJ)": -0.64, "spread": "0.31 eV (84%)"}, "desorption_barrier_of_the_by_product_eV": {"r²SCAN+rVV10": 0.44, "rev-vdW-DF2": 0.39, "optB88-vdW": 0.44, "HSE06-D3(BJ)": 0.35, "spread": "0.09 eV (20%)"}, "vibrations": "calculated", "log10_prefactor_per_second_at_400_C": 12.1, "notes_on_the_results": {"doubts": ["Another proposed path, which might be lower, came to nothing in DFT."]}}, "other_reactions": [{"equation": "MoF₆ → MoF₅* + F*, opening one of the face's Si–N bonds", "notes_on_the_results": {"doubts": ["At 400 °C its product mostly falls back."]}}]}}, "co_reactant_on_the_clean_surface": {"Ir(111)": {"cell": "1.02 nm², 64 atoms before the gas, 3×3 k-points and 570 eV", "whole_molecule": {"held_by": "no bond or hydrogen bond, going by distances", "shortest_distances_Å": {"its H to the face's Ir": 3.02}, "bader_charge_of_the_bound_molecule_e": -0.01, "binding_energy_eV": {"r²SCAN+rVV10": -0.05, "rev-vdW-DF2": -0.04, "optB88-vdW": -0.05, "spread": "0.01 eV"}, "vibrations": "calculated", "desorption": {"log10_prefactor_per_second_at_400_C": 10.8, "log10_rate_constant_per_second": {"r²SCAN+rVV10": [11.3, 11.2, 11.1], "rev-vdW-DF2": [11.5, 11.4, 11.2], "optB88-vdW": [11.3, 11.2, 11.1], "spread": [0.2, 0.2, 0.1]}}}, "fastest_reaction_by_r²SCAN+rVV10_at_400_C": {"equation": "H₂ → H* + H*", "doubts": ["Some of these results are doubtful; see the notes after them."], "sort": "scission of its H–H bond", "bader_charge_of_the_gas's_atoms_at_its_end_e": -0.11, "vibrations": "calculated", "notes_on_the_results": {"doubts": ["No barrier was found on the path to its product. By r²SCAN+rVV10 at 400 °C its H could return within a second, so its rate holds only if that H is carried off."]}}, "log10_rate_of_the_fastest_reaction_per_site_per_second": {"r²SCAN+rVV10": [6.2, 6.2, 6.1], "rev-vdW-DF2": [6.2, 6.2, 6.1], "optB88-vdW": [6.2, 6.2, 6.1], "spread": [0.0, 0.0, 0.0]}}}, "co_reactant_on_what_the_precursor_leaves_at_250_C": {"Si₃N₄": {"the_fragment": "It's the product of N–H* + MoF₆ → N–MoF₅* + HF. The fragment is taken as given. By r²SCAN+rVV10 at 250 °C and 10 Pa it forms at 10^4.0 s⁻¹ for each site. That first reaction has doubts of its own. An atom that is called the face's may be the fragment's.", "cell": "1.16 nm², 110 atoms before the gas, 1×1 k-points and 570 eV", "whole_molecule": {"held_by": "no bond or hydrogen bond, going by distances", "shortest_distances_Å": {"its H to the face's Si": 3.14}, "bader_charge_of_the_bound_molecule_e": 0.0, "binding_energy_eV": {"r²SCAN+rVV10": -0.08, "rev-vdW-DF2": -0.09, "optB88-vdW": -0.11, "HSE06-D3(BJ)": -0.1, "spread": "0.03 eV"}, "vibrations": "calculated", "desorption": {"log10_prefactor_per_second_at_400_C": 12.4, "log10_rate_constant_per_second": {"r²SCAN+rVV10": [12.7, 12.6, 12.6], "rev-vdW-DF2": [12.6, 12.6, 12.5], "optB88-vdW": [12.4, 12.4, 12.4], "HSE06-D3(BJ)": [12.5, 12.5, 12.4], "spread": [0.3, 0.2, 0.2]}}}, "fastest_reaction_by_r²SCAN+rVV10_at_400_C": {"equation": "MoF₅* + H₂ → MoHF₄* + HF", "doubts": ["Some of these results are doubtful; see the notes after them."], "sort": "transfer of its hydrogen to the fragment's F", "lengths_at_its_top_Å": {"H–H, parting": 2.05, "Mo–F, parting": 3.18, "Mo–H, forming": 1.65}, "barrier_eV": {"r²SCAN+rVV10": 0.89, "optB88-vdW": 1.01, "HSE06-D3(BJ)": 0.98}, "top_eV": {"r²SCAN+rVV10": 0.81, "rev-vdW-DF2": 0.86, "optB88-vdW": 0.9, "HSE06-D3(BJ)": 0.88, "spread": "0.09 eV (11%)"}, "reaction_energy_with_the_by_product_in_the_gas_eV": {"r²SCAN+rVV10": 1.25, "rev-vdW-DF2": 1.23, "optB88-vdW": 1.31, "HSE06-D3(BJ)": 0.86, "spread": "0.45 eV (36%)"}, "the_same_with_the_product_settled_to_a_lower_form_which_the_rates_do_not_use_eV": {"r²SCAN+rVV10": 1.02, "rev-vdW-DF2": 0.99, "optB88-vdW": 1.09, "HSE06-D3(BJ)": 0.54, "spread": "0.55 eV (54%)"}, "desorption_barrier_of_the_by_product_eV": {"r²SCAN+rVV10": 0.64, "rev-vdW-DF2": 0.59, "optB88-vdW": 0.63, "HSE06-D3(BJ)": 0.6, "spread": "0.05 eV (8%)"}, "vibrations": "calculated", "log10_prefactor_per_second_at_400_C": 9.0, "notes_on_the_results": {"doubts": ["Its saddle is very loose, or another motion's."]}}, "log10_rate_of_the_fastest_reaction_per_site_per_second": {"r²SCAN+rVV10": [-6.8, -4.6, -3.3], "rev-vdW-DF2": [-7.2, -5.0, -3.6], "optB88-vdW": [-7.6, -5.2, -3.8], "HSE06-D3(BJ)": [-7.3, -5.1, -3.7], "spread": [0.8, 0.6, 0.5]}}}, "comparison": {"about": "These are calculated steps on ideal slabs, and no forecast of whether or where a film grows, even where the methods agree. A rule that we built on such steps called 22 of 50 published cases of selective deposition rightly (44%), where always saying “no selectivity” gets 25. What follows comes from the same states as the rates above. The precursor's uptake is how often an empty site gains it for at least a second. Where the bound molecule stays that long, every collision is assumed to count, less any that a calculated saddle before that state turns back. Otherwise it's the collisions times the chance of its likeliest reaction that leaves its central atom there. It has a range where a product can fall back or carry that atom off, or where the whole molecule, if it ignored its neighbours, would fill most sites but leaves within a second, as the further step that uses that state up takes a second or no time. Where r²SCAN+rVV10 has a by-product leave within that second, its calculated exit is the further step, and gives no range.", "log10_of_the_precursor's_uptake_on_Ir(111)_over_that_on_Si₃N₄": {"r²SCAN+rVV10": ["-9.4 to 0.2", "-10.1 to 1.0", "-10.3 to 1.5"], "rev-vdW-DF2": ["-13.8 to -1.8", "-13.1 to -1.1", "-12.7 to -0.7"], "optB88-vdW": ["-14.2 to -2.3", "-13.2 to -1.3", "-13.8 to -0.8"], "spread": [4.8, 3.1, 3.5]}, "at_400_C": "By r²SCAN+rVV10, on Ir(111) the precursor is taken up by reacting (MoF₆ → MoF₅* + F*), at about 10^-7 s⁻¹, or at about 10^4 s⁻¹ if that product, which can fall back, is used up at once. On Ir(111) part of that reaction's way has no calculated top, so the rate may be too high. On Ir(111) that reaction may have an easier way than the one that is given, so the rate may be too low. On Si₃N₄ the precursor is taken up by reacting (N–H* + MoF₆ → N–MoF₅* + HF), at about 10^3 s⁻¹. Its calculated uptake is left undecided between the two by r²SCAN+rVV10, but at least tenfold faster on Si₃N₄ by rev-vdW-DF2 and optB88-vdW."}, "run_times": {"about": "Measured hours of all the calculations that this pair draws on, most of which other records share. A card is a GPU.", "programs": ["dft", "dft", "PET-MAD-S 1.6.0", "simple-dftd3 1.7"], "r²SCAN+rVV10": {"core_hours": 455.48}, "rev-vdW-DF2": {"core_hours": 49.32}, "optB88-vdW": {"core_hours": 36.37}, "HSE06-D3(BJ)": {"core_hours": 2.89, "card_hours": 0.09}, "searches, and other runs": {"core_hours": 160.5, "card_hours": 0.1}}}